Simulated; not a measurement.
{"formula": "BaSrAm2O6", "space_group": "P2_1/m", "property": "effective masses", "method": {"name": "r²SCAN without spin–orbit coupling or phonons, as the bare bands' conductivity masses, averaged over each edge's carriers at 300 K", "program": "The DFT code and BoltzTraP2 26.3.1"}, "notes": ["A carrier's mass is the harmonic mean over directions.", "The distance to the next band is the least at one k-point, among the states within 0.1 eV of the edge.", "The moments are held in their order, which a real crystal may have lost at 300 K. Another order, even of nearly the same energy, can halve or double a heavy mass.", "Values are capped at 50 mₑ. A heavier mass is only rough, and the interpolation's noise can make it far too light.", "In reality an actinide's 5f bands are much changed by spin–orbit coupling and by correlation, which are left out, so the figures for any edge that is made of them are only a rough guide.", "Coordinates of k are in the reciprocal axes of the conventional cell.", "The remaining notes are on the crystal's structure and ground state.", "Rough estimates, from structures that learned potentials relaxed, put some other structures of this formula higher, and DFT didn't calculate them.", "Nearly all the compounds of Am from which the hull is built are copies of like elements' compounds, so a missing competing phase is likelier than usual.", "A partly filled 5f shell has several states in r²SCAN, and a calculation can end in one that is up to 0.1 eV per atom above the lowest, with another gap and another ranking of the magnetic orders. In our tests against measurement, r²SCAN bound trivalent americium too weakly, by about 0.8 eV for each Am atom, and tetravalent by 0.4. So it can make americium divalent where it really isn't.", "r²SCAN puts the filled 5f levels of americium too high and the empty ones too low, so the real gap may be much wider than r²SCAN's, as it was by 1.5 to 2 eV in our tests of three dioxides.", "r²SCAN can choose the wrong magnetic order, or give one to a crystal that really has none."], "caution": "Some of these results are doubtful; see the notes after them.", "values": {"electron_mass_mₑ": 4.3, "electron_masses_by_direction_mₑ": {"along b": 3.7, "at 21° from the normal to the ab plane": 4.6, "at 21° from a": 4.9}, "electron_density_of_states_mass_mₑ": 4.1, "effective_density_of_conduction_states_at_300_K_per_cm3": 2.1e+20, "conduction_bottom_at": "zone-boundary point k = (0, 0.5, 0)", "distance_to_the_next_conduction_band_of_its_spin_eV": 0.17, "hole_mass_mₑ": 3.5, "hole_masses_by_direction_mₑ": {"at 15° from a": 1.6, "at 15° from the normal to the ab plane": 4.4, "along b": "over 50"}, "hole_density_of_states_mass_mₑ": 5.8, "effective_density_of_valence_states_at_300_K_per_cm3": 3.5e+20, "valence_top_at": "zone-boundary point k = (0.5, 0, 0.5)", "distance_to_the_next_valence_band_of_its_spin_eV": 0.02}, "structure": {"cell": {"a": 6.115, "b": 8.557, "c": 6.181, "beta": 89.84}, "sites": [["Ba", "2e", 0.0062, 0.25, 0.5311], ["Sr", "2e", 0.4903, 0.25, 0.0383], ["Am", "2a", 0, 0, 0], ["Am", "2d", 0.5, 0, 0.5], ["O", "2e", 0.5762, 0.25, 0.4559], ["O", "2e", 0.9032, 0.25, 0.9921], ["O", "4f", 0.2218, 0.0385, 0.2917], ["O", "4f", 0.2835, 0.0523, 0.7984]], "relaxed_in": "r²SCAN", "starting_structure": "a guess, made by putting other elements into another crystal's structure, with its cell estimated from like compounds, by learned potentials and a fit to DFT's volumes"}, "ground_state": {"method": "r²SCAN", "program": "dft", "energy_above_hull_meV_per_atom": 14, "magnetic_order": "antiferromagnetic"}, "notes_on_the_results": {"notes": ["Holes, whose edge lies at the zone-boundary point k = (0.5, 0, 0.5): 1.62 mₑ at 15° from a, 4.38 at 15° from the normal to the ab plane and 1300 along b, with a harmonic mean of 3.54. Their density-of-states mass, with all bands and valleys, is 5.78 mₑ. At the edge's own wavevector, the next band of its spin lies 0.10 eV lower. Among the states within 0.1 eV of the edge, that vertical distance falls to about 0.02 eV.", "The gap of these bands, 0.67 eV, is well under HSE06's, 2.40, so their edges may be other states than the real ones, or have other shapes.", "The remaining notes are on the crystal's structure and ground state.", "The ground state's moments on americium are the spins alone, without the orbital moments that spin–orbit coupling brings. The real moments on americium, and their order, may be quite different, or they may vanish."], "on_the_method": {"known_error": "We have no test on magnets or on bands as narrow as its electrons' and holes', whose masses depend strongly on the functional, and whose real carriers often hop as small polarons."}}, "run_times": {"this_property": ["r²SCAN single point with band energies, 5 runs (20 atoms, 108 k-points, spin-polarised): from 76 s (bands at 320 k-points) to 2.8 min (bands at 272 k-points) on 16 vCPUs, summing to 10 min.", "BoltzTraP2, band interpolation and Boltzmann transport (20 atoms, 14 bands, 614 irreducible k-points): 9 s on 4 vCPUs (AMD EPYC).", "Together these used 2.8 vCPU-hours."]}}